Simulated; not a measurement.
{"material": "amorphous Ti₀.₆Si₀.₄O₁.₄₅N₀.₃₆ on GaN", "family": "amorphous insulators on GaN and silicon carbide", "design": {"channel": "GaN", "host": "Ti", "guest": "Si", "share": 0.4, "nitrogen": 0.2}, "what": "one periodic stack of amorphous Ti₀.₆Si₀.₄O₁.₄₅N₀.₃₆ and GaN(0001), with two interfaces", "formula": "Ga120Ti24H18N136O65Si16", "method": "Quenched from the melt with the learned potential PET-MAD, and partly relaxed in r²SCAN with the channel's inner planes held. The barriers use this stack's line-up, HSE06 edges for the channel, and dielectric-dependent PBE0 edges for the vibrating glass. The channel is two mirrored halves, whose backs are capped with hydrogen and face each other across a gap.", "check_against_measurements": {"summary": "Barriers for holes were compared with 18 photoemission values from three groups, mostly of simple oxides on GaN. A change of insulator within one group's values was 0.63 eV off, against 1.03 eV for predicting no change, but among the metal oxides alone it was hardly better than predicting no change. Barriers for electrons failed the same check (1.6 eV off, no better than no change), and oxynitrides, the interface's own dipole and the other properties are unchecked.", "properties": {"barrier for holes": {"bar": "missed, with an error in a change of 0.63 eV, where 0.5 was allowed and predicting no change gives 1.03", "least_change_taken_as_resolved": "0.65 eV"}}, "failed": {"barrier for electrons": "an error in a change of 1.63 eV, against a bar of 0.50 and 1.60 for predicting no change"}}, "known_limit": "Against 12 measured cases on GaN and SiC, ten of this method's conduction edges were within about 0.8 eV, as often high as low. MgO's was about 3 eV too low, and that of an oxide of Al and Ti 1.5 eV too high. So a change in the barrier for electrons between insulators was no better than predicting none.", "caveats": ["By our own rule, a cell is partly crystallised if its cations' strongest Bragg peak is over half a perfect crystal's. Glassy ones have 0.15 to 0.4 of it, and some lie between.", "The hybrid's gaps of these glasses can miss those of real films by about 2 eV either way. Silica's is 9.9 eV against a measured 8.9 (Afanas'ev and Stesmans, 2000), and MgO's barriers on GaN are 2.3 eV for holes and 0.1 for electrons, against a measured 1.2 and 2.8 (Supardan and colleagues, 2019)."], "against_photoemission": "This very pair wasn't compared. In the check's TiO₂ on GaN, the insulator's conduction edge over the channel's valence edge is 0.53 eV above one group's measured value, and the barrier for holes is 0.34 eV above one group's measured value. Nitrogen moves the valence edge, and this design may miss by another amount.", "quench_ps": 13.8, "partly_crystallised": false, "strongest_bragg_peak_of_the_cations": 0.224, "barriers_ev": {"electrons": 1.201, "holes": 0.365}, "r2scan_gap_at_one_k_point_ev": 1.432, "largest_force_left_ev_angstrom": 0.109, "structure_from_learned_potential": {"lattice_angstrom": [[9.567, 5.524, 0.0], [-9.567, 5.524, 0.0], [0.0, 0.0, 45.585]], "sites_fractional": [["Ga", 0.9887, 0.4997, 0.6179], ["Ga", 0.1647, 0.8341, 0.6138], ["Ga", 0.9978, 0.0037, 0.6134], ["Ga", 0.1657, 0.335, 0.6176], ["Ga", 0.3291, 0.669, 0.6128], ["Ga", 0.3365, 0.1683, 0.6141], ["Ga", 0.4933, 0.5024, 0.6132], ["Ga", 0.6604, 0.8325, 0.6159], ["Ga", 0.4972, 0.0039, 0.6135], ["Ga", 0.664, 0.3413, 0.6123], ["Ga", 0.8274, 0.6692, 0.6158], ["Ga", 0.8207, 0.1631, 0.617], ["N", 0.158, 0.6619, 0.6016], ["N", 0.3296, 1.0, 0.5997], ["N", 0.1669, 0.1679, 0.6017], ["N", 0.3243, 0.5001, 0.6003], ["N", 0.4983, 0.8362, 0.6004], ["N", 0.4963, 0.3386, 0.5999], ["N", 0.6624, 0.6684, 0.6007], ["N", 0.8283, 0.9992, 0.602], ["N", 0.6617, 0.1726, 0.6006], ["N", 0.8307, 0.5058, 0.6002], ["N", 0.9972, 0.8357, 0.6019], ["N", 0.9934, 0.3316, 0.6045], ["Ga", 0.1648, 0.6651, 0.5585], ["Ga", 0.3331, 0.0001, 0.5577], ["Ga", 0.1672, 0.1674, 0.5586], ["Ga", 0.3316, 0.4993, 0.558], ["Ga", 0.5005, 0.8337, 0.558], ["Ga", 0.4996, 0.3341, 0.5576], ["Ga", 0.6666, 0.667, 0.5583], ["Ga", 0.832, 0.9997, 0.5587], ["Ga", 0.6665, 0.1674, 0.5581], ["Ga", 0.8339, 0.5013, 0.5581], ["Ga", 0.9994, 0.8332, 0.5585], ["Ga", 0.9993, 0.3334, 0.5601], ["N", 0.0, 0.5, 0.5445], ["N", 0.1667, 0.8333, 0.5445], ["N", 0.0, 0.0, 0.5445], ["N", 0.1667, 0.3333, 0.5445], ["N", 0.3333, 0.6667, 0.5445], ["N", 0.3333, 0.1667, 0.5445], ["N", 0.5, 0.5, 0.5445], ["N", 0.6667, 0.8333, 0.5445], ["N", 0.5, 0.0, 0.5445], ["N", 0.6667, 0.3333, 0.5445], ["N", 0.8333, 0.6667, 0.5445], ["N", 0.8333, 0.1667, 0.5445], ["Ga", 0.0, 0.5, 0.5016], ["Ga", 0.1667, 0.8333, 0.5016], ["Ga", 0.0, 0.0, 0.5016], ["Ga", 0.1667, 0.3333, 0.5016], ["Ga", 0.3333, 0.6667, 0.5016], ["Ga", 0.3333, 0.1667, 0.5016], ["Ga", 0.5, 0.5, 0.5016], ["Ga", 0.6667, 0.8333, 0.5016], ["Ga", 0.5, 0.0, 0.5016], ["Ga", 0.6667, 0.3333, 0.5016], ["Ga", 0.8333, 0.6667, 0.5016], ["Ga", 0.8333, 0.1667, 0.5016], ["N", 0.1667, 0.6667, 0.4875], ["N", 0.3333, 1.0, 0.4875], ["N", 0.1667, 0.1667, 0.4875], ["N", 0.3333, 0.5, 0.4875], ["N", 0.5, 0.8333, 0.4875], ["N", 0.5, 0.3333, 0.4875], ["N", 0.6667, 0.6667, 0.4875], ["N", 0.8333, 1.0, 0.4875], ["N", 0.6667, 0.1667, 0.4875], ["N", 0.8333, 0.5, 0.4875], ["N", 0.0, 0.8333, 0.4875], ["N", 1.0, 0.3333, 0.4875], ["Ga", 0.1667, 0.6667, 0.4446], ["Ga", 0.3333, 1.0, 0.4446], ["Ga", 0.1667, 0.1667, 0.4446], ["Ga", 0.3333, 0.5, 0.4446], ["Ga", 0.5, 0.8333, 0.4446], ["Ga", 0.5, 0.3333, 0.4446], ["Ga", 0.6667, 0.6667, 0.4446], ["Ga", 0.8333, 1.0, 0.4446], ["Ga", 0.6667, 0.1667, 0.4446], ["Ga", 0.8333, 0.5, 0.4446], ["Ga", 0.0, 0.8333, 0.4446], ["Ga", 1.0, 0.3333, 0.4446], ["N", 0.0, 0.5, 0.4305], ["N", 0.1667, 0.8333, 0.4305], ["N", 0.0, 0.0, 0.4305], ["N", 0.1667, 0.3333, 0.4305], ["N", 0.3333, 0.6667, 0.4305], ["N", 0.3333, 0.1667, 0.4305], ["N", 0.5, 0.5, 0.4305], ["N", 0.6667, 0.8333, 0.4305], ["N", 0.5, 0.0, 0.4305], ["N", 0.6667, 0.3333, 0.4305], ["N", 0.8333, 0.6667, 0.4305], ["N", 0.8333, 0.1667, 0.4305], ["Ga", 0.0, 0.5, 0.3876], ["Ga", 0.1667, 0.8333, 0.3876], ["Ga", 0.0, 0.0, 0.3876], ["Ga", 0.1667, 0.3333, 0.3876], ["Ga", 0.3333, 0.6667, 0.3876], ["Ga", 0.3333, 0.1667, 0.3876], ["Ga", 0.5, 0.5, 0.3876], ["Ga", 0.6667, 0.8333, 0.3876], ["Ga", 0.5, 0.0, 0.3876], ["Ga", 0.6667, 0.3333, 0.3876], ["Ga", 0.8333, 0.6667, 0.3876], ["Ga", 0.8333, 0.1667, 0.3876], ["N", 0.1667, 0.6667, 0.3736], ["N", 0.3333, 1.0, 0.3736], ["N", 0.1667, 0.1667, 0.3736], ["N", 0.3333, 0.5, 0.3736], ["N", 0.5, 0.8333, 0.3736], ["N", 0.5, 0.3333, 0.3736], ["N", 0.6667, 0.6667, 0.3736], ["N", 0.8333, 1.0, 0.3736], ["N", 0.6667, 0.1667, 0.3736], ["N", 0.8333, 0.5, 0.3736], ["N", 0.0, 0.8333, 0.3736], ["N", 1.0, 0.3333, 0.3736], ["H", 0.3333, 1.0, 0.3512], ["H", 0.1667, 0.1667, 0.3512], ["H", 0.3333, 0.5, 0.3512], ["H", 0.5, 0.8333, 0.3512], ["H", 0.6667, 0.6667, 0.3512], ["H", 0.6667, 0.1667, 0.3512], ["H", 0.8333, 0.5, 0.3512], ["H", 0.0, 0.8333, 0.3512], ["H", 1.0, 0.3333, 0.3512], ["Ga", 0.0151, 0.5067, 0.0007], ["Ga", 0.167, 0.8348, 0.9986], ["Ga", 0.0093, 0.0358, 0.9965], ["Ga", 0.1576, 0.3244, 0.9986], ["Ga", 0.3583, 0.678, 0.9979], ["Ga", 0.3314, 0.1617, 0.0002], ["Ga", 0.4972, 0.4896, 0.9968], ["Ga", 0.6537, 0.8303, 0.9977], ["Ga", 0.4984, 0.0004, 0.0054], ["Ga", 0.6794, 0.3294, 0.0013], ["Ga", 0.836, 0.6712, 0.0045], ["Ga", 0.8328, 0.1805, 0.9977], ["N", 0.1815, 0.6746, 0.012], ["N", 0.3288, 0.9971, 0.0152], ["N", 0.1765, 0.1726, 0.0167], ["N", 0.332, 0.497, 0.0108], ["N", 0.5023, 0.8385, 0.0181], ["N", 0.5068, 0.3284, 0.0123], ["N", 0.6633, 0.6635, 0.0115], ["N", 0.8262, 0.0018, 0.0099], ["N", 0.6659, 0.163, 0.0176], ["N", 0.8417, 0.5061, 0.0137], ["N", 0.0005, 0.8453, 0.011], ["N", 0.9995, 0.3358, 0.0152], ["Ga", 0.1701, 0.6686, 0.056], ["Ga", 0.3322, 1.0, 0.0575], ["Ga", 0.1676, 0.1672, 0.0579], ["Ga", 0.3322, 0.499, 0.0554], ["Ga", 0.4999, 0.8333, 0.0589], ["Ga", 0.5004, 0.3321, 0.0561], ["Ga", 0.6646, 0.6661, 0.0564], ["Ga", 0.8319, 0.0004, 0.0551], ["Ga", 0.6674, 0.1661, 0.0587], ["Ga", 0.8346, 0.4997, 0.0574], ["Ga", 0.002, 0.8374, 0.0561], ["Ga", 0.9998, 0.3327, 0.0572], ["N", 0.0, 0.5, 0.071], ["N", 0.1667, 0.8333, 0.071], ["N", 0.0, 0.0, 0.071], ["N", 0.1667, 0.3333, 0.071], ["N", 0.3333, 0.6667, 0.071], ["N", 0.3333, 0.1667, 0.071], ["N", 0.5, 0.5, 0.071], ["N", 0.6667, 0.8333, 0.071], ["N", 0.5, 0.0, 0.071], ["N", 0.6667, 0.3333, 0.071], ["N", 0.8333, 0.6667, 0.071], ["N", 0.8333, 0.1667, 0.071], ["Ga", 0.0, 0.5, 0.1139], ["Ga", 0.1667, 0.8333, 0.1139], ["Ga", 0.0, 0.0, 0.1139], ["Ga", 0.1667, 0.3333, 0.1139], ["Ga", 0.3333, 0.6667, 0.1139], ["Ga", 0.3333, 0.1667, 0.1139], ["Ga", 0.5, 0.5, 0.1139], ["Ga", 0.6667, 0.8333, 0.1139], ["Ga", 0.5, 0.0, 0.1139], ["Ga", 0.6667, 0.3333, 0.1139], ["Ga", 0.8333, 0.6667, 0.1139], ["Ga", 0.8333, 0.1667, 0.1139], ["N", 0.1667, 0.6667, 0.128], ["N", 0.3333, 1.0, 0.128], ["N", 0.1667, 0.1667, 0.128], ["N", 0.3333, 0.5, 0.128], ["N", 0.5, 0.8333, 0.128], ["N", 0.5, 0.3333, 0.128], ["N", 0.6667, 0.6667, 0.128], ["N", 0.8333, 1.0, 0.128], ["N", 0.6667, 0.1667, 0.128], ["N", 0.8333, 0.5, 0.128], ["N", 0.0, 0.8333, 0.128], ["N", 1.0, 0.3333, 0.128], ["Ga", 0.1667, 0.6667, 0.1709], ["Ga", 0.3333, 1.0, 0.1709], ["Ga", 0.1667, 0.1667, 0.1709], ["Ga", 0.3333, 0.5, 0.1709], ["Ga", 0.5, 0.8333, 0.1709], ["Ga", 0.5, 0.3333, 0.1709], ["Ga", 0.6667, 0.6667, 0.1709], ["Ga", 0.8333, 1.0, 0.1709], ["Ga", 0.6667, 0.1667, 0.1709], ["Ga", 0.8333, 0.5, 0.1709], ["Ga", 0.0, 0.8333, 0.1709], ["Ga", 1.0, 0.3333, 0.1709], ["N", 0.0, 0.5, 0.185], ["N", 0.1667, 0.8333, 0.185], ["N", 0.0, 0.0, 0.185], ["N", 0.1667, 0.3333, 0.185], ["N", 0.3333, 0.6667, 0.185], ["N", 0.3333, 0.1667, 0.185], ["N", 0.5, 0.5, 0.185], ["N", 0.6667, 0.8333, 0.185], ["N", 0.5, 0.0, 0.185], ["N", 0.6667, 0.3333, 0.185], ["N", 0.8333, 0.6667, 0.185], ["N", 0.8333, 0.1667, 0.185], ["Ga", 0.0, 0.5, 0.2279], ["Ga", 0.1667, 0.8333, 0.2279], ["Ga", 0.0, 0.0, 0.2279], ["Ga", 0.1667, 0.3333, 0.2279], ["Ga", 0.3333, 0.6667, 0.2279], ["Ga", 0.3333, 0.1667, 0.2279], ["Ga", 0.5, 0.5, 0.2279], ["Ga", 0.6667, 0.8333, 0.2279], ["Ga", 0.5, 0.0, 0.2279], ["Ga", 0.6667, 0.3333, 0.2279], ["Ga", 0.8333, 0.6667, 0.2279], ["Ga", 0.8333, 0.1667, 0.2279], ["N", 0.1667, 0.6667, 0.2419], ["N", 0.3333, 1.0, 0.2419], ["N", 0.1667, 0.1667, 0.2419], ["N", 0.3333, 0.5, 0.2419], ["N", 0.5, 0.8333, 0.2419], ["N", 0.5, 0.3333, 0.2419], ["N", 0.6667, 0.6667, 0.2419], ["N", 0.8333, 1.0, 0.2419], ["N", 0.6667, 0.1667, 0.2419], ["N", 0.8333, 0.5, 0.2419], ["N", 0.0, 0.8333, 0.2419], ["N", 1.0, 0.3333, 0.2419], ["H", 0.3333, 1.0, 0.2643], ["H", 0.1667, 0.1667, 0.2643], ["H", 0.3333, 0.5, 0.2643], ["H", 0.5, 0.8333, 0.2643], ["H", 0.6667, 0.6667, 0.2643], ["H", 0.6667, 0.1667, 0.2643], ["H", 0.8333, 0.5, 0.2643], ["H", 0.0, 0.8333, 0.2643], ["H", 1.0, 0.3333, 0.2643], ["Si", 0.5815, 0.9888, 0.7885], ["Ti", 0.3676, 0.0963, 0.7782], ["O", 0.7107, 0.125, 0.8049], ["N", 0.9868, 0.8683, 0.8233], ["O", 0.4601, 0.5159, 0.6527], ["O", 0.468, 0.4316, 0.9586], ["O", 0.3271, 0.7546, 0.9232], ["O", 0.4194, 0.2534, 0.7498], ["O", 0.6166, 0.8652, 0.8892], ["O", 0.9915, 0.0126, 0.6571], ["N", 0.7579, 0.2714, 0.9663], ["Ti", 0.8591, 0.1554, 0.8326], ["O", 0.5158, 0.2256, 0.8025], ["Ti", 0.5496, 0.8188, 0.8504], ["N", 0.1818, 0.3096, 0.6581], ["O", 0.8489, 0.0025, 0.9193], ["Ti", 0.2813, 0.8295, 0.8278], ["O", 0.7507, 0.1031, 0.6534], ["O", 0.7854, 0.8642, 0.7097], ["O", 0.2845, 0.9823, 0.9094], ["O", 0.3704, 0.803, 0.8626], ["O", 0.2744, 0.1119, 0.9612], ["Si", 0.8636, 0.2338, 0.7319], ["O", 0.292, 0.3992, 0.7357], ["O", 0.1222, 0.561, 0.8832], ["Ti", 0.3357, 0.145, 0.8843], ["O", 0.5489, 0.253, 0.9345], ["Si", 0.9055, 0.8955, 0.9129], ["Ti", 0.1272, 0.0587, 0.8211], ["N", 0.6391, 0.0598, 0.9211], ["Ti", 0.2369, 0.2079, 0.7465], ["Ti", 0.1255, 0.8458, 0.7288], ["Ti", 0.8086, 0.9629, 0.7434], ["O", 0.8813, 0.8965, 0.7684], ["O", 0.7427, 0.2285, 0.7528], ["Ti", 0.8912, 0.5017, 0.7417], ["O", 0.5933, 0.5944, 0.7393], ["O", 0.7331, 0.3596, 0.8286], ["Si", 0.4929, 0.3659, 0.9294], ["Ti", 0.9667, 0.7526, 0.8585], ["N", 0.7817, 0.5004, 0.7077], ["N", 0.5184, 0.7617, 0.9655], ["O", 0.8716, 0.3659, 0.9117], ["O", 0.4966, 0.2118, 0.8622], ["O", 0.1531, 0.8336, 0.958], ["O", 0.4246, 0.5978, 0.6997], ["Si", 0.7374, 0.0242, 0.8996], ["O", 0.4779, 0.8844, 0.8148], ["O", 0.4937, 0.6426, 0.8424], ["N", 0.1802, 0.1731, 0.7058], ["O", 0.6188, 0.4946, 0.9104], ["Ti", 0.8361, 0.869, 0.8083], ["N", 0.3387, 0.2722, 0.9105], ["Si", 0.1043, 0.1562, 0.6744], ["O", 0.0166, 0.848, 0.6993], ["Ti", 0.8704, 0.8297, 0.6797], ["Ti", 0.9948, 0.5045, 0.8207], ["O", 0.4899, 0.9884, 0.6538], ["O", 0.8189, 0.1351, 0.8734], ["O", 0.926, 0.4382, 0.7846], ["Ti", 0.7239, 0.3162, 0.7865], ["O", 0.3915, 0.1734, 0.6522], ["O", 0.5324, 0.434, 0.8333], ["O", 0.9406, 0.1528, 0.7466], ["Ti", 0.1413, 0.2074, 0.93], ["O", 0.0669, 0.9893, 0.9269], ["O", 0.3614, 0.6937, 0.6545], ["N", 0.4799, 0.357, 0.6963], ["O", 0.7788, 0.1214, 0.7061], ["N", 0.98, 0.3437, 0.8399], ["N", 0.2813, 0.8428, 0.7127], ["N", 0.4655, 0.0062, 0.7659], ["O", 0.8876, 0.6316, 0.8916], ["O", 0.6364, 0.7889, 0.6566], ["O", 0.9238, 0.6066, 0.8347], ["O", 0.2172, 0.1702, 0.7881], ["Si", 0.4857, 0.6614, 0.6676], ["O", 0.6997, 0.6833, 0.8083], ["Si", 0.6136, 0.1576, 0.9451], ["O", 0.2666, 0.9764, 0.8108], ["O", 0.9116, 0.8718, 0.8787], ["Si", 0.5713, 0.3114, 0.8342], ["Si", 0.7822, 0.5978, 0.9186], ["O", 0.9656, 0.3969, 0.7246], ["Ti", 0.2288, 0.738, 0.8904], ["N", 0.7151, 0.4468, 0.7634], ["Si", 0.5205, 0.2619, 0.674], ["Ti", 0.4393, 0.8759, 0.7345], ["Ti", 0.9945, 0.3582, 0.8844], ["Si", 0.6471, 0.0716, 0.6814], ["O", 0.0261, 0.4903, 0.961], ["N", 0.0561, 0.1939, 0.967], ["O", 0.9381, 0.4968, 0.6568], ["Ti", 0.3339, 0.3904, 0.6917], ["O", 0.5877, 0.1791, 0.6905], ["O", 0.9688, 0.0897, 0.8171], ["O", 0.2051, 0.0059, 0.7502], ["N", 0.0865, 0.2875, 0.9029], ["O", 0.2062, 0.1186, 0.8566], ["O", 0.8139, 0.7513, 0.9312], ["Ti", 0.4272, 0.5711, 0.751], ["Si", 0.2051, 0.9756, 0.9403], ["Ti", 0.6106, 0.4437, 0.7308], ["O", 0.385, 0.7095, 0.7511], ["O", 0.5411, 0.9173, 0.699], ["Ti", 0.3401, 0.8437, 0.6733], ["O", 0.6631, 0.3785, 0.6537], ["N", 0.8203, 0.6655, 0.6576], ["Ti", 0.4998, 0.8674, 0.9372], ["O", 0.7178, 0.9193, 0.8326], ["O", 0.0223, 0.6833, 0.7477], ["O", 0.1774, 0.6624, 0.8134], ["O", 0.4373, 0.5312, 0.7896], ["O", 0.646, 0.9233, 0.7646], ["Si", 0.8131, 0.5157, 0.6708], ["O", 0.8172, 0.5265, 0.9463], ["Si", 0.8777, 0.4161, 0.9449], ["O", 0.4951, 0.0169, 0.964], ["O", 0.1571, 0.8183, 0.8612], ["O", 0.2, 0.8308, 0.6529], ["Si", 0.5421, 0.5686, 0.8173]]}, "structure_after_r2scan": {"lattice_angstrom": [[9.567, 5.524, 0.0], [-9.567, 5.524, 0.0], [0.0, 0.0, 45.585]], "sites_fractional": [["Ga", 0.9928, 0.4973, 0.6174], ["Ga", 0.1672, 0.8319, 0.6144], ["Ga", 0.0001, 0.001, 0.614], ["Ga", 0.1685, 0.3315, 0.6188], ["Ga", 0.3315, 0.6661, 0.6135], ["Ga", 0.3405, 0.1671, 0.6148], ["Ga", 0.4961, 0.5, 0.6136], ["Ga", 0.6622, 0.8308, 0.6169], ["Ga", 0.4998, 0.0013, 0.6145], ["Ga", 0.6669, 0.3396, 0.6128], ["Ga", 0.8296, 0.6671, 0.6159], ["Ga", 0.823, 0.1599, 0.6169], ["N", 0.1618, 0.6608, 0.6017], ["N", 0.3326, 0.9984, 0.6003], ["N", 0.1697, 0.1653, 0.6022], ["N", 0.3266, 0.4975, 0.6008], ["N", 0.5, 0.8338, 0.6009], ["N", 0.4996, 0.337, 0.6001], ["N", 0.6643, 0.667, 0.6009], ["N", 0.8309, 0.9962, 0.602], ["N", 0.6636, 0.1706, 0.6009], ["N", 0.8334, 0.5037, 0.6003], ["N", 0.0, 0.8339, 0.602], ["N", 0.9963, 0.3285, 0.6045], ["Ga", 0.1655, 0.6651, 0.5587], ["Ga", 0.3335, 1.0, 0.5582], ["Ga", 0.1676, 0.1671, 0.559], ["Ga", 0.3316, 0.499, 0.5584], ["Ga", 0.5007, 0.8336, 0.5584], ["Ga", 0.5, 0.334, 0.5578], ["Ga", 0.6668, 0.667, 0.5586], ["Ga", 0.8323, 0.9991, 0.5589], ["Ga", 0.6664, 0.1671, 0.5583], ["Ga", 0.834, 0.5011, 0.5582], ["Ga", 0.9998, 0.8332, 0.5587], ["Ga", 0.9998, 0.3328, 0.5602], ["N", 0.0, 0.5, 0.5445], ["N", 0.1667, 0.8333, 0.5445], ["N", 0.0, 0.0, 0.5445], ["N", 0.1667, 0.3333, 0.5445], ["N", 0.3333, 0.6667, 0.5445], ["N", 0.3333, 0.1667, 0.5445], ["N", 0.5, 0.5, 0.5445], ["N", 0.6667, 0.8333, 0.5445], ["N", 0.5, 0.0, 0.5445], ["N", 0.6667, 0.3333, 0.5445], ["N", 0.8333, 0.6667, 0.5445], ["N", 0.8333, 0.1667, 0.5445], ["Ga", 0.0, 0.5, 0.5016], ["Ga", 0.1667, 0.8333, 0.5016], ["Ga", 0.0, 0.0, 0.5016], ["Ga", 0.1667, 0.3333, 0.5016], ["Ga", 0.3333, 0.6667, 0.5016], ["Ga", 0.3333, 0.1667, 0.5016], ["Ga", 0.5, 0.5, 0.5016], ["Ga", 0.6667, 0.8333, 0.5016], ["Ga", 0.5, 0.0, 0.5016], ["Ga", 0.6667, 0.3333, 0.5016], ["Ga", 0.8333, 0.6667, 0.5016], ["Ga", 0.8333, 0.1667, 0.5016], ["N", 0.1667, 0.6667, 0.4875], ["N", 0.3333, 1.0, 0.4875], ["N", 0.1667, 0.1667, 0.4875], ["N", 0.3333, 0.5, 0.4875], ["N", 0.5, 0.8333, 0.4875], ["N", 0.5, 0.3333, 0.4875], ["N", 0.6667, 0.6667, 0.4875], ["N", 0.8333, 1.0, 0.4875], ["N", 0.6667, 0.1667, 0.4875], ["N", 0.8333, 0.5, 0.4875], ["N", 0.0, 0.8333, 0.4875], ["N", 1.0, 0.3333, 0.4875], ["Ga", 0.1667, 0.6667, 0.4446], ["Ga", 0.3333, 1.0, 0.4446], ["Ga", 0.1667, 0.1667, 0.4446], ["Ga", 0.3333, 0.5, 0.4446], ["Ga", 0.5, 0.8333, 0.4446], ["Ga", 0.5, 0.3333, 0.4446], ["Ga", 0.6667, 0.6667, 0.4446], ["Ga", 0.8333, 1.0, 0.4446], ["Ga", 0.6667, 0.1667, 0.4446], ["Ga", 0.8333, 0.5, 0.4446], ["Ga", 0.0, 0.8333, 0.4446], ["Ga", 1.0, 0.3333, 0.4446], ["N", 0.0, 0.5, 0.4305], ["N", 0.1667, 0.8333, 0.4305], ["N", 0.0, 0.0, 0.4305], ["N", 0.1667, 0.3333, 0.4305], ["N", 0.3333, 0.6667, 0.4305], ["N", 0.3333, 0.1667, 0.4305], ["N", 0.5, 0.5, 0.4305], ["N", 0.6667, 0.8333, 0.4305], ["N", 0.5, 0.0, 0.4305], ["N", 0.6667, 0.3333, 0.4305], ["N", 0.8333, 0.6667, 0.4305], ["N", 0.8333, 0.1667, 0.4305], ["Ga", 0.0, 0.5, 0.3876], ["Ga", 0.1667, 0.8333, 0.3876], ["Ga", 0.0, 0.0, 0.3876], ["Ga", 0.1667, 0.3333, 0.3876], ["Ga", 0.3333, 0.6667, 0.3876], ["Ga", 0.3333, 0.1667, 0.3876], ["Ga", 0.5, 0.5, 0.3876], ["Ga", 0.6667, 0.8333, 0.3876], ["Ga", 0.5, 0.0, 0.3876], ["Ga", 0.6667, 0.3333, 0.3876], ["Ga", 0.8333, 0.6667, 0.3876], ["Ga", 0.8333, 0.1667, 0.3876], ["N", 0.1667, 0.6667, 0.3736], ["N", 0.3333, 1.0, 0.3736], ["N", 0.1667, 0.1667, 0.3736], ["N", 0.3333, 0.5, 0.3736], ["N", 0.5, 0.8333, 0.3736], ["N", 0.5, 0.3333, 0.3736], ["N", 0.6667, 0.6667, 0.3736], ["N", 0.8333, 1.0, 0.3736], ["N", 0.6667, 0.1667, 0.3736], ["N", 0.8333, 0.5, 0.3736], ["N", 0.0, 0.8333, 0.3736], ["N", 1.0, 0.3333, 0.3736], ["H", 0.3333, 1.0, 0.3512], ["H", 0.1667, 0.1667, 0.3512], ["H", 0.3333, 0.5, 0.3512], ["H", 0.5, 0.8333, 0.3512], ["H", 0.6667, 0.6667, 0.3512], ["H", 0.6667, 0.1667, 0.3512], ["H", 0.8333, 0.5, 0.3512], ["H", 0.0, 0.8333, 0.3512], ["H", 1.0, 0.3333, 0.3512], ["Ga", 0.0168, 0.5047, 0.0012], ["Ga", 0.1684, 0.8369, 0.9992], ["Ga", 0.0105, 0.0353, 0.9965], ["Ga", 0.1577, 0.3232, 0.9987], ["Ga", 0.3572, 0.6776, 0.9973], ["Ga", 0.3322, 0.1634, 0.0007], ["Ga", 0.5021, 0.4919, 0.9962], ["Ga", 0.651, 0.829, 0.9971], ["Ga", 0.4983, 0.0007, 0.0051], ["Ga", 0.6811, 0.3283, 0.0011], ["Ga", 0.8371, 0.6713, 0.0032], ["Ga", 0.832, 0.1773, 0.9986], ["N", 0.1811, 0.6748, 0.0122], ["N", 0.3299, 0.9989, 0.0155], ["N", 0.1767, 0.172, 0.0172], ["N", 0.3345, 0.4969, 0.0103], ["N", 0.5015, 0.8384, 0.0179], ["N", 0.5084, 0.3296, 0.0122], ["N", 0.665, 0.6652, 0.0116], ["N", 0.8264, 0.0004, 0.0099], ["N", 0.6648, 0.1622, 0.0181], ["N", 0.8431, 0.5056, 0.0137], ["N", 0.001, 0.8447, 0.0113], ["N", 0.9998, 0.3331, 0.0159], ["Ga", 0.1703, 0.6687, 0.0559], ["Ga", 0.3325, 0.0003, 0.0576], ["Ga", 0.1676, 0.1672, 0.0581], ["Ga", 0.3325, 0.4989, 0.055], ["Ga", 0.4999, 0.8335, 0.0587], ["Ga", 0.5007, 0.3324, 0.0559], ["Ga", 0.6651, 0.6665, 0.0561], ["Ga", 0.8316, 0.0, 0.0549], ["Ga", 0.6669, 0.1659, 0.0589], ["Ga", 0.8346, 0.4999, 0.0572], ["Ga", 0.0015, 0.8372, 0.0559], ["Ga", 0.9998, 0.3323, 0.0575], ["N", 0.0, 0.5, 0.071], ["N", 0.1667, 0.8333, 0.071], ["N", 0.0, 0.0, 0.071], ["N", 0.1667, 0.3333, 0.071], ["N", 0.3333, 0.6667, 0.071], ["N", 0.3333, 0.1667, 0.071], ["N", 0.5, 0.5, 0.071], ["N", 0.6667, 0.8333, 0.071], ["N", 0.5, 0.0, 0.071], ["N", 0.6667, 0.3333, 0.071], ["N", 0.8333, 0.6667, 0.071], ["N", 0.8333, 0.1667, 0.071], ["Ga", 0.0, 0.5, 0.1139], ["Ga", 0.1667, 0.8333, 0.1139], ["Ga", 0.0, 0.0, 0.1139], ["Ga", 0.1667, 0.3333, 0.1139], ["Ga", 0.3333, 0.6667, 0.1139], ["Ga", 0.3333, 0.1667, 0.1139], ["Ga", 0.5, 0.5, 0.1139], ["Ga", 0.6667, 0.8333, 0.1139], ["Ga", 0.5, 0.0, 0.1139], ["Ga", 0.6667, 0.3333, 0.1139], ["Ga", 0.8333, 0.6667, 0.1139], ["Ga", 0.8333, 0.1667, 0.1139], ["N", 0.1667, 0.6667, 0.128], ["N", 0.3333, 1.0, 0.128], ["N", 0.1667, 0.1667, 0.128], ["N", 0.3333, 0.5, 0.128], ["N", 0.5, 0.8333, 0.128], ["N", 0.5, 0.3333, 0.128], ["N", 0.6667, 0.6667, 0.128], ["N", 0.8333, 1.0, 0.128], ["N", 0.6667, 0.1667, 0.128], ["N", 0.8333, 0.5, 0.128], ["N", 0.0, 0.8333, 0.128], ["N", 1.0, 0.3333, 0.128], ["Ga", 0.1667, 0.6667, 0.1709], ["Ga", 0.3333, 1.0, 0.1709], ["Ga", 0.1667, 0.1667, 0.1709], ["Ga", 0.3333, 0.5, 0.1709], ["Ga", 0.5, 0.8333, 0.1709], ["Ga", 0.5, 0.3333, 0.1709], ["Ga", 0.6667, 0.6667, 0.1709], ["Ga", 0.8333, 1.0, 0.1709], ["Ga", 0.6667, 0.1667, 0.1709], ["Ga", 0.8333, 0.5, 0.1709], ["Ga", 0.0, 0.8333, 0.1709], ["Ga", 1.0, 0.3333, 0.1709], ["N", 0.0, 0.5, 0.185], ["N", 0.1667, 0.8333, 0.185], ["N", 0.0, 0.0, 0.185], ["N", 0.1667, 0.3333, 0.185], ["N", 0.3333, 0.6667, 0.185], ["N", 0.3333, 0.1667, 0.185], ["N", 0.5, 0.5, 0.185], ["N", 0.6667, 0.8333, 0.185], ["N", 0.5, 0.0, 0.185], ["N", 0.6667, 0.3333, 0.185], ["N", 0.8333, 0.6667, 0.185], ["N", 0.8333, 0.1667, 0.185], ["Ga", 0.0, 0.5, 0.2279], ["Ga", 0.1667, 0.8333, 0.2279], ["Ga", 0.0, 0.0, 0.2279], ["Ga", 0.1667, 0.3333, 0.2279], ["Ga", 0.3333, 0.6667, 0.2279], ["Ga", 0.3333, 0.1667, 0.2279], ["Ga", 0.5, 0.5, 0.2279], ["Ga", 0.6667, 0.8333, 0.2279], ["Ga", 0.5, 0.0, 0.2279], ["Ga", 0.6667, 0.3333, 0.2279], ["Ga", 0.8333, 0.6667, 0.2279], ["Ga", 0.8333, 0.1667, 0.2279], ["N", 0.1667, 0.6667, 0.2419], ["N", 0.3333, 1.0, 0.2419], ["N", 0.1667, 0.1667, 0.2419], ["N", 0.3333, 0.5, 0.2419], ["N", 0.5, 0.8333, 0.2419], ["N", 0.5, 0.3333, 0.2419], ["N", 0.6667, 0.6667, 0.2419], ["N", 0.8333, 1.0, 0.2419], ["N", 0.6667, 0.1667, 0.2419], ["N", 0.8333, 0.5, 0.2419], ["N", 0.0, 0.8333, 0.2419], ["N", 1.0, 0.3333, 0.2419], ["H", 0.3333, 1.0, 0.2643], ["H", 0.1667, 0.1667, 0.2643], ["H", 0.3333, 0.5, 0.2643], ["H", 0.5, 0.8333, 0.2643], ["H", 0.6667, 0.6667, 0.2643], ["H", 0.6667, 0.1667, 0.2643], ["H", 0.8333, 0.5, 0.2643], ["H", 0.0, 0.8333, 0.2643], ["H", 1.0, 0.3333, 0.2643], ["Si", 0.5711, 0.9553, 0.7918], ["Ti", 0.3572, 0.0643, 0.7794], ["O", 0.6922, 0.096, 0.8088], ["N", 0.9816, 0.8499, 0.8272], ["O", 0.464, 0.5056, 0.6532], ["O", 0.508, 0.4568, 0.9573], ["O", 0.3044, 0.7483, 0.9241], ["O", 0.4037, 0.2138, 0.751], ["O", 0.5949, 0.8447, 0.893], ["O", 0.9939, 0.0046, 0.658], ["N", 0.7636, 0.2597, 0.9673], ["Ti", 0.8425, 0.1219, 0.8348], ["O", 0.5119, 0.2034, 0.8023], ["Ti", 0.5281, 0.7906, 0.8536], ["N", 0.1849, 0.3024, 0.6592], ["O", 0.8282, 0.9727, 0.9241], ["Ti", 0.263, 0.7986, 0.8305], ["O", 0.7461, 0.0862, 0.652], ["O", 0.781, 0.8411, 0.711], ["O", 0.3015, 0.0065, 0.9105], ["O", 0.3463, 0.7678, 0.8647], ["O", 0.283, 0.1264, 0.961], ["Si", 0.8631, 0.2027, 0.7326], ["O", 0.303, 0.3846, 0.7366], ["O", 0.1207, 0.5244, 0.8847], ["Ti", 0.3512, 0.1587, 0.8842], ["O", 0.568, 0.2628, 0.9357], ["Si", 0.9082, 0.8872, 0.918], ["Ti", 0.1272, 0.0436, 0.8227], ["N", 0.6333, 0.0516, 0.9211], ["Ti", 0.2345, 0.1887, 0.7481], ["Ti", 0.1237, 0.8257, 0.7299], ["Ti", 0.8038, 0.9255, 0.7469], ["O", 0.8803, 0.8644, 0.7717], ["O", 0.7426, 0.1844, 0.7552], ["Ti", 0.9015, 0.483, 0.743], ["O", 0.6056, 0.5959, 0.7425], ["O", 0.7318, 0.3529, 0.8254], ["Si", 0.5289, 0.3866, 0.9282], ["Ti", 0.9653, 0.7459, 0.8619], ["N", 0.8054, 0.5072, 0.7075], ["N", 0.511, 0.7623, 0.9651], ["O", 0.877, 0.3512, 0.9133], ["O", 0.5094, 0.2021, 0.8623], ["O", 0.1651, 0.8478, 0.959], ["O", 0.4293, 0.5852, 0.7005], ["Si", 0.727, 0.0005, 0.9023], ["O", 0.4628, 0.8494, 0.8172], ["O", 0.4823, 0.6163, 0.8458], ["N", 0.1852, 0.1632, 0.7064], ["O", 0.673, 0.5104, 0.911], ["Ti", 0.8276, 0.8462, 0.8116], ["N", 0.3717, 0.2973, 0.9095], ["Si", 0.1074, 0.1486, 0.6753], ["O", 0.0186, 0.8378, 0.7008], ["Ti", 0.8751, 0.8223, 0.6808], ["Ti", 0.9481, 0.4687, 0.8248], ["O", 0.4906, 0.9796, 0.6547], ["O", 0.8192, 0.1062, 0.8761], ["O", 0.9109, 0.4162, 0.7854], ["Ti", 0.7124, 0.2828, 0.7843], ["O", 0.4025, 0.1761, 0.6526], ["O", 0.519, 0.4087, 0.8331], ["O", 0.9358, 0.1156, 0.7462], ["Ti", 0.1636, 0.2149, 0.9317], ["O", 0.0749, 0.9966, 0.9272], ["O", 0.3608, 0.6822, 0.6554], ["N", 0.4929, 0.3519, 0.6983], ["O", 0.7867, 0.1137, 0.7038], ["N", 0.9545, 0.3161, 0.8414], ["N", 0.2822, 0.8293, 0.7132], ["N", 0.4607, 0.978, 0.7684], ["O", 0.9745, 0.6633, 0.904], ["O", 0.6349, 0.7795, 0.6571], ["O", 0.8992, 0.5739, 0.8488], ["O", 0.2082, 0.1531, 0.7896], ["Si", 0.486, 0.6498, 0.6683], ["O", 0.6942, 0.6608, 0.8124], ["Si", 0.6181, 0.1544, 0.9452], ["O", 0.2589, 0.9574, 0.813], ["O", 0.8865, 0.8341, 0.8848], ["Si", 0.5684, 0.2945, 0.8329], ["Si", 0.8325, 0.6082, 0.9239], ["O", 0.9648, 0.3691, 0.7276], ["Ti", 0.1861, 0.6988, 0.8932], ["N", 0.7082, 0.411, 0.7595], ["Si", 0.5319, 0.259, 0.6747], ["Ti", 0.4387, 0.8605, 0.735], ["Ti", 0.9897, 0.3301, 0.8855], ["Si", 0.6494, 0.0608, 0.6812], ["O", 0.04, 0.4719, 0.9623], ["N", 0.0624, 0.1929, 0.967], ["O", 0.9494, 0.4943, 0.6565], ["Ti", 0.3397, 0.3769, 0.6932], ["O", 0.5954, 0.1724, 0.6908], ["O", 0.9571, 0.0645, 0.8189], ["O", 0.1911, 0.9765, 0.7533], ["N", 0.0835, 0.2569, 0.903], ["O", 0.21, 0.1159, 0.8572], ["O", 0.8468, 0.7508, 0.9397], ["Ti", 0.4328, 0.5586, 0.7522], ["Si", 0.2164, 0.9873, 0.9406], ["Ti", 0.6368, 0.4582, 0.7281], ["O", 0.3855, 0.694, 0.7511], ["O", 0.5441, 0.9099, 0.7002], ["Ti", 0.3391, 0.8341, 0.6737], ["O", 0.6741, 0.3756, 0.6545], ["N", 0.8272, 0.6621, 0.6575], ["Ti", 0.4837, 0.8589, 0.9359], ["O", 0.7045, 0.8924, 0.8363], ["O", 0.0315, 0.6636, 0.7497], ["O", 0.1357, 0.6342, 0.8184], ["O", 0.434, 0.5203, 0.7912], ["O", 0.648, 0.8949, 0.77], ["Si", 0.8269, 0.5161, 0.6705], ["O", 0.8401, 0.5182, 0.9512], ["Si", 0.89, 0.4003, 0.9467], ["O", 0.4936, 0.0182, 0.9641], ["O", 0.1552, 0.8097, 0.8635], ["O", 0.2011, 0.8259, 0.6535], ["Si", 0.5329, 0.5497, 0.8196]]}, "definitions": "The barrier for holes is the channel's valence edge less the insulator's, and that for electrons is the insulator's conduction edge less the channel's. By our own rule, the glass's valence edge passes over one filled level for every 20 anions, which in oxides usually puts it 0.2 to 0.7 eV under the highest, and with nitrogen can put it further. Its conduction edge passes over up to as many empty levels that are spread over fewer than ten atoms.", "run_times": ["r²SCAN and HSE06 on the channel's crystal (4 atoms): 11 s on 16 vCPUs (Intel Xeon).", "melt, quench and vibrations of the glass with PET-MAD, 6 runs (113 atoms): 1,363 to 2,914 s each on 4 vCPUs (AMD EPYC, Intel Xeon).", "r²SCAN relaxation of the glass in the DFT code, 6 runs (113 atoms): 298 to 844 s each on 16 vCPUs (Intel Xeon).", "levels of the glass in the DFT code, once with HSE06 and twice with dielectric-dependent PBE0, 6 runs (113 atoms): 553 to 2,884 s each on 16 vCPUs (AMD EPYC, Intel Xeon).", "melt and quench of the insulator on the channel with PET-MAD, 10 runs (289 atoms): 1,116 to 4,372 s each on 16 vCPUs (AMD EPYC).", "r²SCAN relaxation of the stack in the DFT code, 10 runs (379 atoms): 285 to 872 s each on 16 vCPUs (AMD EPYC, Intel Xeon)."]}